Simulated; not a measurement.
{"material": "amorphous Sr₀.₇Sc₀.₃O₁.₁₅ on GaN", "family": "amorphous insulators on GaN and silicon carbide", "design": {"channel": "GaN", "host": "Sr", "guest": "Sc", "share": 0.3, "nitrogen": 0}, "what": "one periodic stack of amorphous Sr₀.₇Sc₀.₃O₁.₁₅ and GaN(0001), with two interfaces", "formula": "Ga120Sc16Sr37H18N120O70", "method": "Quenched from the melt with the learned potential PET-MAD, and partly relaxed in r²SCAN with the channel's inner planes held. The barriers use this stack's line-up, HSE06 edges for the channel, and dielectric-dependent PBE0 edges for the vibrating glass. The channel is two mirrored halves, whose backs are capped with hydrogen and face each other across a gap.", "check_against_measurements": {"summary": "Barriers for holes were compared with 18 photoemission values from three groups, mostly of simple oxides on GaN. A change of insulator within one group's values was 0.63 eV off, against 1.03 eV for predicting no change, but among the metal oxides alone it was hardly better than predicting no change. Barriers for electrons failed the same check (1.6 eV off, no better than no change), and oxynitrides, the interface's own dipole and the other properties are unchecked.", "properties": {"barrier for holes": {"bar": "missed, with an error in a change of 0.63 eV, where 0.5 was allowed and predicting no change gives 1.03", "least_change_taken_as_resolved": "0.65 eV"}}, "failed": {"barrier for electrons": "an error in a change of 1.63 eV, against a bar of 0.50 and 1.60 for predicting no change"}}, "known_limit": "Against 12 measured cases on GaN and SiC, ten of this method's conduction edges were within about 0.8 eV, as often high as low. MgO's was about 3 eV too low, and that of an oxide of Al and Ti 1.5 eV too high. So a change in the barrier for electrons between insulators was no better than predicting none.", "caveats": ["By our own rule, a cell is partly crystallised if its cations' strongest Bragg peak is over half a perfect crystal's. Glassy ones have 0.15 to 0.4 of it, and some lie between.", "The hybrid's gaps of these glasses can miss those of real films by about 2 eV either way. Silica's is 9.9 eV against a measured 8.9 (Afanas'ev and Stesmans, 2000), and MgO's barriers on GaN are 2.3 eV for holes and 0.1 for electrons, against a measured 1.2 and 2.8 (Supardan and colleagues, 2019)."], "quench_ps": 13.8, "partly_crystallised": false, "strongest_bragg_peak_of_the_cations": 0.424, "barriers_ev": {"electrons": 1.936, "holes": -0.289}, "r2scan_gap_at_one_k_point_ev": 1.036, "largest_force_left_ev_angstrom": 0.284, "structure_from_learned_potential": {"lattice_angstrom": [[9.567, 5.524, 0.0], [-9.567, 5.524, 0.0], [0.0, 0.0, 51.424]], "sites_fractional": [["Ga", 0.0106, 0.5126, 0.5473], ["Ga", 0.1661, 0.842, 0.547], ["Ga", 0.0051, 0.0096, 0.5464], ["Ga", 0.1628, 0.3327, 0.5459], ["Ga", 0.3413, 0.6678, 0.5474], ["Ga", 0.337, 0.1748, 0.5489], ["Ga", 0.4997, 0.4972, 0.5364], ["Ga", 0.6696, 0.837, 0.5471], ["Ga", 0.4987, 0.0007, 0.5472], ["Ga", 0.6856, 0.3371, 0.5475], ["Ga", 0.8309, 0.6631, 0.5471], ["Ga", 0.8332, 0.1682, 0.5359], ["N", 0.1774, 0.6767, 0.5342], ["N", 0.3355, 0.0085, 0.5344], ["N", 0.1728, 0.1727, 0.5332], ["N", 0.3306, 0.497, 0.5324], ["N", 0.5031, 0.8353, 0.5339], ["N", 0.5117, 0.3341, 0.5345], ["N", 0.6671, 0.6681, 0.5331], ["N", 0.8345, 0.0007, 0.5323], ["N", 0.6644, 0.166, 0.5322], ["N", 0.842, 0.5051, 0.5332], ["N", 0.9936, 0.835, 0.534], ["N", 0.0007, 0.3398, 0.5328], ["Ga", 0.1685, 0.669, 0.496], ["Ga", 0.3331, 0.0009, 0.4962], ["Ga", 0.168, 0.1671, 0.4955], ["Ga", 0.3306, 0.5002, 0.4941], ["Ga", 0.5002, 0.8337, 0.4959], ["Ga", 0.5009, 0.3294, 0.4949], ["Ga", 0.6699, 0.6697, 0.4945], ["Ga", 0.8336, 0.9972, 0.4941], ["Ga", 0.6631, 0.1661, 0.4941], ["Ga", 0.8347, 0.5008, 0.4955], ["Ga", 0.9994, 0.8333, 0.4959], ["Ga", 0.0027, 0.3373, 0.4942], ["N", 0.0, 0.5, 0.4827], ["N", 0.1667, 0.8333, 0.4827], ["N", 0.0, 0.0, 0.4827], ["N", 0.1667, 0.3333, 0.4827], ["N", 0.3333, 0.6667, 0.4827], ["N", 0.3333, 0.1667, 0.4827], ["N", 0.5, 0.5, 0.4827], ["N", 0.6667, 0.8333, 0.4827], ["N", 0.5, 0.0, 0.4827], ["N", 0.6667, 0.3333, 0.4827], ["N", 0.8333, 0.6667, 0.4827], ["N", 0.8333, 0.1667, 0.4827], ["Ga", 0.0, 0.5, 0.4446], ["Ga", 0.1667, 0.8333, 0.4446], ["Ga", 0.0, 0.0, 0.4446], ["Ga", 0.1667, 0.3333, 0.4446], ["Ga", 0.3333, 0.6667, 0.4446], ["Ga", 0.3333, 0.1667, 0.4446], ["Ga", 0.5, 0.5, 0.4446], ["Ga", 0.6667, 0.8333, 0.4446], ["Ga", 0.5, 0.0, 0.4446], ["Ga", 0.6667, 0.3333, 0.4446], ["Ga", 0.8333, 0.6667, 0.4446], ["Ga", 0.8333, 0.1667, 0.4446], ["N", 0.1667, 0.6667, 0.4322], ["N", 0.3333, 1.0, 0.4322], ["N", 0.1667, 0.1667, 0.4322], ["N", 0.3333, 0.5, 0.4322], ["N", 0.5, 0.8333, 0.4322], ["N", 0.5, 0.3333, 0.4322], ["N", 0.6667, 0.6667, 0.4322], ["N", 0.8333, 1.0, 0.4322], ["N", 0.6667, 0.1667, 0.4322], ["N", 0.8333, 0.5, 0.4322], ["N", 0.0, 0.8333, 0.4322], ["N", 1.0, 0.3333, 0.4322], ["Ga", 0.1667, 0.6667, 0.3941], ["Ga", 0.3333, 1.0, 0.3941], ["Ga", 0.1667, 0.1667, 0.3941], ["Ga", 0.3333, 0.5, 0.3941], ["Ga", 0.5, 0.8333, 0.3941], ["Ga", 0.5, 0.3333, 0.3941], ["Ga", 0.6667, 0.6667, 0.3941], ["Ga", 0.8333, 1.0, 0.3941], ["Ga", 0.6667, 0.1667, 0.3941], ["Ga", 0.8333, 0.5, 0.3941], ["Ga", 0.0, 0.8333, 0.3941], ["Ga", 1.0, 0.3333, 0.3941], ["N", 0.0, 0.5, 0.3817], ["N", 0.1667, 0.8333, 0.3817], ["N", 0.0, 0.0, 0.3817], ["N", 0.1667, 0.3333, 0.3817], ["N", 0.3333, 0.6667, 0.3817], ["N", 0.3333, 0.1667, 0.3817], ["N", 0.5, 0.5, 0.3817], ["N", 0.6667, 0.8333, 0.3817], ["N", 0.5, 0.0, 0.3817], ["N", 0.6667, 0.3333, 0.3817], ["N", 0.8333, 0.6667, 0.3817], ["N", 0.8333, 0.1667, 0.3817], ["Ga", 0.0, 0.5, 0.3436], ["Ga", 0.1667, 0.8333, 0.3436], ["Ga", 0.0, 0.0, 0.3436], ["Ga", 0.1667, 0.3333, 0.3436], ["Ga", 0.3333, 0.6667, 0.3436], ["Ga", 0.3333, 0.1667, 0.3436], ["Ga", 0.5, 0.5, 0.3436], ["Ga", 0.6667, 0.8333, 0.3436], ["Ga", 0.5, 0.0, 0.3436], ["Ga", 0.6667, 0.3333, 0.3436], ["Ga", 0.8333, 0.6667, 0.3436], ["Ga", 0.8333, 0.1667, 0.3436], ["N", 0.1667, 0.6667, 0.3311], ["N", 0.3333, 1.0, 0.3311], ["N", 0.1667, 0.1667, 0.3311], ["N", 0.3333, 0.5, 0.3311], ["N", 0.5, 0.8333, 0.3311], ["N", 0.5, 0.3333, 0.3311], ["N", 0.6667, 0.6667, 0.3311], ["N", 0.8333, 1.0, 0.3311], ["N", 0.6667, 0.1667, 0.3311], ["N", 0.8333, 0.5, 0.3311], ["N", 0.0, 0.8333, 0.3311], ["N", 1.0, 0.3333, 0.3311], ["H", 0.3333, 1.0, 0.3113], ["H", 0.1667, 0.1667, 0.3113], ["H", 0.3333, 0.5, 0.3113], ["H", 0.5, 0.8333, 0.3113], ["H", 0.6667, 0.6667, 0.3113], ["H", 0.6667, 0.1667, 0.3113], ["H", 0.8333, 0.5, 0.3113], ["H", 0.0, 0.8333, 0.3113], ["H", 1.0, 0.3333, 0.3113], ["Ga", 0.9973, 0.5008, 0.0002], ["Ga", 0.1734, 0.8315, 0.0004], ["Ga", 0.0013, 0.0013, 0.0101], ["Ga", 0.1577, 0.3284, 0.9979], ["Ga", 0.3334, 0.6667, 0.0061], ["Ga", 0.3313, 0.1621, 0.9991], ["Ga", 0.505, 0.5028, 0.9982], ["Ga", 0.6705, 0.8338, 0.996], ["Ga", 0.4995, 0.0042, 0.9981], ["Ga", 0.6658, 0.3334, 0.0076], ["Ga", 0.8337, 0.6706, 0.9959], ["Ga", 0.8321, 0.1724, 0.9982], ["N", 0.1657, 0.6635, 0.0141], ["N", 0.334, 0.0001, 0.013], ["N", 0.17, 0.1701, 0.0132], ["N", 0.3317, 0.4963, 0.011], ["N", 0.5033, 0.8361, 0.0107], ["N", 0.4958, 0.3311, 0.0124], ["N", 0.6704, 0.6705, 0.0113], ["N", 0.8326, 0.0033, 0.0119], ["N", 0.6647, 0.1652, 0.0135], ["N", 0.8307, 0.5052, 0.0125], ["N", 0.0027, 0.8317, 0.012], ["N", 0.9978, 0.3348, 0.0125], ["Ga", 0.1656, 0.6661, 0.0517], ["Ga", 0.334, 0.0004, 0.0504], ["Ga", 0.1703, 0.1702, 0.0515], ["Ga", 0.3331, 0.4978, 0.0503], ["Ga", 0.5025, 0.8357, 0.0501], ["Ga", 0.4978, 0.3332, 0.051], ["Ga", 0.6679, 0.6676, 0.0493], ["Ga", 0.8296, 0.0003, 0.0508], ["Ga", 0.6664, 0.1647, 0.0513], ["Ga", 0.8348, 0.5028, 0.051], ["Ga", 1.0, 0.8295, 0.0511], ["Ga", 0.9997, 0.3332, 0.0501], ["N", 0.0, 0.5, 0.063], ["N", 0.1667, 0.8333, 0.063], ["N", 0.0, 0.0, 0.063], ["N", 0.1667, 0.3333, 0.063], ["N", 0.3333, 0.6667, 0.063], ["N", 0.3333, 0.1667, 0.063], ["N", 0.5, 0.5, 0.063], ["N", 0.6667, 0.8333, 0.063], ["N", 0.5, 0.0, 0.063], ["N", 0.6667, 0.3333, 0.063], ["N", 0.8333, 0.6667, 0.063], ["N", 0.8333, 0.1667, 0.063], ["Ga", 0.0, 0.5, 0.101], ["Ga", 0.1667, 0.8333, 0.101], ["Ga", 0.0, 0.0, 0.101], ["Ga", 0.1667, 0.3333, 0.101], ["Ga", 0.3333, 0.6667, 0.101], ["Ga", 0.3333, 0.1667, 0.101], ["Ga", 0.5, 0.5, 0.101], ["Ga", 0.6667, 0.8333, 0.101], ["Ga", 0.5, 0.0, 0.101], ["Ga", 0.6667, 0.3333, 0.101], ["Ga", 0.8333, 0.6667, 0.101], ["Ga", 0.8333, 0.1667, 0.101], ["N", 0.1667, 0.6667, 0.1135], ["N", 0.3333, 1.0, 0.1135], ["N", 0.1667, 0.1667, 0.1135], ["N", 0.3333, 0.5, 0.1135], ["N", 0.5, 0.8333, 0.1135], ["N", 0.5, 0.3333, 0.1135], ["N", 0.6667, 0.6667, 0.1135], ["N", 0.8333, 1.0, 0.1135], ["N", 0.6667, 0.1667, 0.1135], ["N", 0.8333, 0.5, 0.1135], ["N", 0.0, 0.8333, 0.1135], ["N", 1.0, 0.3333, 0.1135], ["Ga", 0.1667, 0.6667, 0.1515], ["Ga", 0.3333, 1.0, 0.1515], ["Ga", 0.1667, 0.1667, 0.1515], ["Ga", 0.3333, 0.5, 0.1515], ["Ga", 0.5, 0.8333, 0.1515], ["Ga", 0.5, 0.3333, 0.1515], ["Ga", 0.6667, 0.6667, 0.1515], ["Ga", 0.8333, 1.0, 0.1515], ["Ga", 0.6667, 0.1667, 0.1515], ["Ga", 0.8333, 0.5, 0.1515], ["Ga", 0.0, 0.8333, 0.1515], ["Ga", 1.0, 0.3333, 0.1515], ["N", 0.0, 0.5, 0.164], ["N", 0.1667, 0.8333, 0.164], ["N", 0.0, 0.0, 0.164], ["N", 0.1667, 0.3333, 0.164], ["N", 0.3333, 0.6667, 0.164], ["N", 0.3333, 0.1667, 0.164], ["N", 0.5, 0.5, 0.164], ["N", 0.6667, 0.8333, 0.164], ["N", 0.5, 0.0, 0.164], ["N", 0.6667, 0.3333, 0.164], ["N", 0.8333, 0.6667, 0.164], ["N", 0.8333, 0.1667, 0.164], ["Ga", 0.0, 0.5, 0.202], ["Ga", 0.1667, 0.8333, 0.202], ["Ga", 0.0, 0.0, 0.202], ["Ga", 0.1667, 0.3333, 0.202], ["Ga", 0.3333, 0.6667, 0.202], ["Ga", 0.3333, 0.1667, 0.202], ["Ga", 0.5, 0.5, 0.202], ["Ga", 0.6667, 0.8333, 0.202], ["Ga", 0.5, 0.0, 0.202], ["Ga", 0.6667, 0.3333, 0.202], ["Ga", 0.8333, 0.6667, 0.202], ["Ga", 0.8333, 0.1667, 0.202], ["N", 0.1667, 0.6667, 0.2145], ["N", 0.3333, 1.0, 0.2145], ["N", 0.1667, 0.1667, 0.2145], ["N", 0.3333, 0.5, 0.2145], ["N", 0.5, 0.8333, 0.2145], ["N", 0.5, 0.3333, 0.2145], ["N", 0.6667, 0.6667, 0.2145], ["N", 0.8333, 1.0, 0.2145], ["N", 0.6667, 0.1667, 0.2145], ["N", 0.8333, 0.5, 0.2145], ["N", 0.0, 0.8333, 0.2145], ["N", 1.0, 0.3333, 0.2145], ["H", 0.3333, 1.0, 0.2343], ["H", 0.1667, 0.1667, 0.2343], ["H", 0.3333, 0.5, 0.2343], ["H", 0.5, 0.8333, 0.2343], ["H", 0.6667, 0.6667, 0.2343], ["H", 0.6667, 0.1667, 0.2343], ["H", 0.8333, 0.5, 0.2343], ["H", 0.0, 0.8333, 0.2343], ["H", 1.0, 0.3333, 0.2343], ["O", 0.0308, 0.1138, 0.6325], ["Sr", 0.9292, 0.7686, 0.8343], ["O", 0.0496, 0.3892, 0.7906], ["Sr", 0.7844, 0.9744, 0.6643], ["O", 0.2908, 0.8333, 0.7828], ["O", 0.3623, 0.7527, 0.836], ["O", 0.3866, 0.0746, 0.8436], ["O", 0.0081, 0.7328, 0.6298], ["O", 0.4573, 0.426, 0.8452], ["Sr", 0.2634, 0.4961, 0.7562], ["Sr", 0.674, 0.0839, 0.7333], ["O", 0.2031, 0.8101, 0.9663], ["O", 0.8676, 0.7076, 0.9607], ["O", 0.5447, 0.3108, 0.7958], ["O", 0.6894, 0.3141, 0.8455], ["O", 0.0424, 0.5439, 0.5826], ["Sr", 0.4302, 0.6265, 0.6674], ["O", 0.7937, 0.62, 0.5825], ["O", 0.1305, 0.3397, 0.5811], ["O", 0.5581, 0.5689, 0.6977], ["Sr", 0.5496, 0.6976, 0.8486], ["Sc", 0.0737, 0.7426, 0.7769], ["Sr", 0.3245, 0.3322, 0.9393], ["O", 0.1172, 0.9027, 0.9261], ["Sr", 0.8637, 0.4652, 0.8782], ["O", 0.1915, 0.4812, 0.6806], ["Sr", 0.2034, 0.016, 0.881], ["Sc", 0.9425, 0.2105, 0.7725], ["Sr", 0.5877, 0.096, 0.8718], ["Sc", 0.4235, 0.4221, 0.8835], ["Sr", 0.6098, 0.5492, 0.7857], ["O", 0.2582, 0.3989, 0.6272], ["Sr", 0.8376, 0.0333, 0.8218], ["Sr", 0.5236, 0.8503, 0.6095], ["Sc", 0.1916, 0.5169, 0.6048], ["O", 0.9688, 0.4055, 0.6282], ["Sc", 0.5052, 0.2796, 0.8322], ["O", 0.4594, 0.7364, 0.7422], ["O", 0.2772, 0.7018, 0.6268], ["O", 0.405, 0.5679, 0.7932], ["O", 0.6365, 0.7193, 0.6356], ["O", 0.9188, 0.2297, 0.6761], ["Sr", 0.9018, 0.8517, 0.6043], ["Sr", 0.0087, 0.4371, 0.7115], ["O", 0.0788, 0.6364, 0.7429], ["O", 0.5195, 0.4938, 0.9639], ["O", 0.3171, 0.0002, 0.6342], ["Sr", 0.3058, 0.8391, 0.7308], ["Sc", 0.0319, 0.6961, 0.9428], ["O", 0.5101, 0.01, 0.5821], ["O", 0.138, 0.7949, 0.8575], ["O", 0.4818, 0.1084, 0.714], ["O", 0.7485, 0.1287, 0.7858], ["O", 0.4974, 0.0278, 0.9634], ["Sc", 0.6198, 0.7491, 0.7218], ["Sc", 0.1196, 0.2964, 0.661], ["O", 0.8648, 0.4805, 0.6824], ["Sc", 0.8255, 0.9105, 0.8807], ["O", 0.7272, 0.6814, 0.7473], ["O", 0.1967, 0.2019, 0.6832], ["O", 0.239, 0.2597, 0.8948], ["Sc", 0.8526, 0.8657, 0.7676], ["Sr", 0.4505, 0.9875, 0.6736], ["Sr", 0.6583, 0.6478, 0.9294], ["O", 0.1455, 0.8762, 0.5807], ["Sr", 0.4968, 0.8123, 0.7882], ["Sc", 0.2714, 0.8759, 0.8272], ["O", 0.6977, 0.8494, 0.9613], ["Sr", 0.102, 0.6292, 0.6619], ["O", 0.3124, 0.142, 0.9636], ["Sc", 0.8155, 0.3174, 0.6553], ["Sc", 0.2017, 0.8307, 0.6132], ["O", 0.8934, 0.6163, 0.7964], ["Sr", 0.9763, 0.9828, 0.9487], ["Sr", 0.6095, 0.2693, 0.9344], ["O", 0.6887, 0.8304, 0.582], ["O", 0.7152, 0.4174, 0.6324], ["Sr", 0.2182, 0.4919, 0.8238], ["O", 0.8764, 0.0215, 0.9134], ["O", 0.8971, 0.8533, 0.6856], ["O", 0.4321, 0.0483, 0.9112], ["O", 0.0384, 0.8801, 0.7532], ["O", 0.1256, 0.2904, 0.9636], ["O", 0.0636, 0.4386, 0.8622], ["O", 0.9864, 0.5245, 0.9662], ["Sr", 0.4103, 0.3018, 0.7108], ["O", 0.9867, 0.0152, 0.8574], ["O", 0.5744, 0.8643, 0.6911], ["Sr", 0.229, 0.6621, 0.8812], ["O", 0.3673, 0.6336, 0.5818], ["Sr", 0.8676, 0.1898, 0.6005], ["O", 0.3498, 0.2332, 0.5836], ["O", 0.0073, 0.0619, 0.5802], ["O", 0.4241, 0.5977, 0.8909], ["O", 0.6826, 0.1176, 0.6386], ["Sr", 0.9802, 0.3612, 0.9374], ["Sr", 0.0274, 0.101, 0.7196], ["O", 0.7811, 0.9395, 0.7395], ["O", 0.1221, 0.8933, 0.8073], ["Sr", 0.7467, 0.6117, 0.6636], ["Sr", 0.5237, 0.1903, 0.6101], ["O", 0.0346, 0.5853, 0.9135], ["O", 0.5475, 0.4118, 0.9106], ["O", 0.7595, 0.7121, 0.8778], ["O", 0.9886, 0.0673, 0.7841], ["O", 0.6923, 0.9508, 0.8617], ["Sr", 0.1244, 0.9718, 0.6642], ["Sc", 0.176, 0.2144, 0.6028], ["Sr", 0.0204, 0.2269, 0.881], ["Sr", 0.5549, 0.5726, 0.5987], ["Sr", 0.9248, 0.7058, 0.7188], ["Sr", 0.7988, 0.367, 0.8014], ["O", 0.2473, 0.2689, 0.7445], ["O", 0.205, 0.8307, 0.6888], ["Sr", 0.6662, 0.0099, 0.9344], ["Sr", 0.2208, 0.099, 0.7787], ["Sc", 0.864, 0.5052, 0.6042], ["O", 0.7348, 0.804, 0.8034], ["Sc", 0.3131, 0.9837, 0.9434], ["O", 0.7423, 0.3279, 0.5812], ["O", 0.7727, 0.2546, 0.9059], ["O", 0.9259, 0.2402, 0.7358], ["O", 0.8069, 0.1858, 0.9642]]}, "structure_after_r2scan": {"lattice_angstrom": [[9.567, 5.524, 0.0], [-9.567, 5.524, 0.0], [0.0, 0.0, 51.424]], "sites_fractional": [["Ga", 0.0079, 0.511, 0.5475], ["Ga", 0.1654, 0.8395, 0.5468], ["Ga", 0.0032, 0.0062, 0.5465], ["Ga", 0.1604, 0.3304, 0.5462], ["Ga", 0.3383, 0.6648, 0.5478], ["Ga", 0.3343, 0.1731, 0.549], ["Ga", 0.4983, 0.4964, 0.5373], ["Ga", 0.667, 0.8354, 0.5475], ["Ga", 0.4984, 0.9994, 0.547], ["Ga", 0.6834, 0.3356, 0.5476], ["Ga", 0.8286, 0.6611, 0.5473], ["Ga", 0.8326, 0.1685, 0.5366], ["N", 0.1756, 0.6745, 0.5341], ["N", 0.3347, 0.0074, 0.5342], ["N", 0.1703, 0.1707, 0.5331], ["N", 0.3289, 0.4948, 0.5325], ["N", 0.5006, 0.8326, 0.5338], ["N", 0.5095, 0.333, 0.5344], ["N", 0.6655, 0.6673, 0.533], ["N", 0.8329, 0.0001, 0.5325], ["N", 0.6637, 0.1651, 0.5319], ["N", 0.84, 0.5038, 0.5331], ["N", 0.9926, 0.8328, 0.534], ["N", 0.9999, 0.3395, 0.5326], ["Ga", 0.1684, 0.6687, 0.4962], ["Ga", 0.3331, 0.0009, 0.4964], ["Ga", 0.1677, 0.167, 0.4957], ["Ga", 0.3305, 0.5, 0.4945], ["Ga", 0.4998, 0.8332, 0.4962], ["Ga", 0.5009, 0.3296, 0.4953], ["Ga", 0.6695, 0.6694, 0.4948], ["Ga", 0.8334, 0.9973, 0.4946], ["Ga", 0.6632, 0.166, 0.4943], ["Ga", 0.8347, 0.5009, 0.4958], ["Ga", 0.9991, 0.8329, 0.4961], ["Ga", 0.0025, 0.3372, 0.4945], ["N", 0.0, 0.5, 0.4827], ["N", 0.1667, 0.8333, 0.4827], ["N", 0.0, 0.0, 0.4827], ["N", 0.1667, 0.3333, 0.4827], ["N", 0.3333, 0.6667, 0.4827], ["N", 0.3333, 0.1667, 0.4827], ["N", 0.5, 0.5, 0.4827], ["N", 0.6667, 0.8333, 0.4827], ["N", 0.5, 0.0, 0.4827], ["N", 0.6667, 0.3333, 0.4827], ["N", 0.8333, 0.6667, 0.4827], ["N", 0.8333, 0.1667, 0.4827], ["Ga", 0.0, 0.5, 0.4446], ["Ga", 0.1667, 0.8333, 0.4446], ["Ga", 0.0, 0.0, 0.4446], ["Ga", 0.1667, 0.3333, 0.4446], ["Ga", 0.3333, 0.6667, 0.4446], ["Ga", 0.3333, 0.1667, 0.4446], ["Ga", 0.5, 0.5, 0.4446], ["Ga", 0.6667, 0.8333, 0.4446], ["Ga", 0.5, 0.0, 0.4446], ["Ga", 0.6667, 0.3333, 0.4446], ["Ga", 0.8333, 0.6667, 0.4446], ["Ga", 0.8333, 0.1667, 0.4446], ["N", 0.1667, 0.6667, 0.4322], ["N", 0.3333, 1.0, 0.4322], ["N", 0.1667, 0.1667, 0.4322], ["N", 0.3333, 0.5, 0.4322], ["N", 0.5, 0.8333, 0.4322], ["N", 0.5, 0.3333, 0.4322], ["N", 0.6667, 0.6667, 0.4322], ["N", 0.8333, 1.0, 0.4322], ["N", 0.6667, 0.1667, 0.4322], ["N", 0.8333, 0.5, 0.4322], ["N", 0.0, 0.8333, 0.4322], ["N", 1.0, 0.3333, 0.4322], ["Ga", 0.1667, 0.6667, 0.3941], ["Ga", 0.3333, 1.0, 0.3941], ["Ga", 0.1667, 0.1667, 0.3941], ["Ga", 0.3333, 0.5, 0.3941], ["Ga", 0.5, 0.8333, 0.3941], ["Ga", 0.5, 0.3333, 0.3941], ["Ga", 0.6667, 0.6667, 0.3941], ["Ga", 0.8333, 1.0, 0.3941], ["Ga", 0.6667, 0.1667, 0.3941], ["Ga", 0.8333, 0.5, 0.3941], ["Ga", 0.0, 0.8333, 0.3941], ["Ga", 1.0, 0.3333, 0.3941], ["N", 0.0, 0.5, 0.3817], ["N", 0.1667, 0.8333, 0.3817], ["N", 0.0, 0.0, 0.3817], ["N", 0.1667, 0.3333, 0.3817], ["N", 0.3333, 0.6667, 0.3817], ["N", 0.3333, 0.1667, 0.3817], ["N", 0.5, 0.5, 0.3817], ["N", 0.6667, 0.8333, 0.3817], ["N", 0.5, 0.0, 0.3817], ["N", 0.6667, 0.3333, 0.3817], ["N", 0.8333, 0.6667, 0.3817], ["N", 0.8333, 0.1667, 0.3817], ["Ga", 0.0, 0.5, 0.3436], ["Ga", 0.1667, 0.8333, 0.3436], ["Ga", 0.0, 0.0, 0.3436], ["Ga", 0.1667, 0.3333, 0.3436], ["Ga", 0.3333, 0.6667, 0.3436], ["Ga", 0.3333, 0.1667, 0.3436], ["Ga", 0.5, 0.5, 0.3436], ["Ga", 0.6667, 0.8333, 0.3436], ["Ga", 0.5, 0.0, 0.3436], ["Ga", 0.6667, 0.3333, 0.3436], ["Ga", 0.8333, 0.6667, 0.3436], ["Ga", 0.8333, 0.1667, 0.3436], ["N", 0.1667, 0.6667, 0.3311], ["N", 0.3333, 1.0, 0.3311], ["N", 0.1667, 0.1667, 0.3311], ["N", 0.3333, 0.5, 0.3311], ["N", 0.5, 0.8333, 0.3311], ["N", 0.5, 0.3333, 0.3311], ["N", 0.6667, 0.6667, 0.3311], ["N", 0.8333, 1.0, 0.3311], ["N", 0.6667, 0.1667, 0.3311], ["N", 0.8333, 0.5, 0.3311], ["N", 0.0, 0.8333, 0.3311], ["N", 1.0, 0.3333, 0.3311], ["H", 0.3333, 1.0, 0.3113], ["H", 0.1667, 0.1667, 0.3113], ["H", 0.3333, 0.5, 0.3113], ["H", 0.5, 0.8333, 0.3113], ["H", 0.6667, 0.6667, 0.3113], ["H", 0.6667, 0.1667, 0.3113], ["H", 0.8333, 0.5, 0.3113], ["H", 0.0, 0.8333, 0.3113], ["H", 1.0, 0.3333, 0.3113], ["Ga", 0.9975, 0.498, 0.9996], ["Ga", 0.1733, 0.8289, 1.0], ["Ga", 0.0011, 0.0007, 0.0093], ["Ga", 0.1574, 0.3267, 0.9974], ["Ga", 0.3318, 0.6661, 0.0053], ["Ga", 0.3303, 0.1595, 0.9983], ["Ga", 0.5033, 0.5016, 0.9978], ["Ga", 0.6713, 0.8322, 0.9956], ["Ga", 0.4997, 0.0023, 0.9978], ["Ga", 0.666, 0.3323, 0.0069], ["Ga", 0.833, 0.6681, 0.9957], ["Ga", 0.8316, 0.1711, 0.9976], ["N", 0.1643, 0.6616, 0.0142], ["N", 0.3337, 0.9982, 0.0128], ["N", 0.1702, 0.1686, 0.0131], ["N", 0.3305, 0.4959, 0.011], ["N", 0.5033, 0.8341, 0.0107], ["N", 0.4955, 0.3295, 0.012], ["N", 0.67, 0.6684, 0.0113], ["N", 0.8324, 0.0021, 0.012], ["N", 0.6646, 0.1644, 0.0134], ["N", 0.8313, 0.5035, 0.0123], ["N", 0.003, 0.8313, 0.0117], ["N", 0.9976, 0.3324, 0.0125], ["Ga", 0.1655, 0.6658, 0.0514], ["Ga", 0.3339, 0.0002, 0.05], ["Ga", 0.1702, 0.1701, 0.051], ["Ga", 0.3327, 0.4979, 0.0499], ["Ga", 0.5023, 0.8352, 0.0497], ["Ga", 0.4976, 0.3329, 0.0504], ["Ga", 0.6678, 0.6674, 0.049], ["Ga", 0.8297, 0.0004, 0.0504], ["Ga", 0.6664, 0.1647, 0.0509], ["Ga", 0.8348, 0.5026, 0.0505], ["Ga", 0.0001, 0.8297, 0.0506], ["Ga", 0.9997, 0.333, 0.0497], ["N", 0.0, 0.5, 0.063], ["N", 0.1667, 0.8333, 0.063], ["N", 0.0, 0.0, 0.063], ["N", 0.1667, 0.3333, 0.063], ["N", 0.3333, 0.6667, 0.063], ["N", 0.3333, 0.1667, 0.063], ["N", 0.5, 0.5, 0.063], ["N", 0.6667, 0.8333, 0.063], ["N", 0.5, 0.0, 0.063], ["N", 0.6667, 0.3333, 0.063], ["N", 0.8333, 0.6667, 0.063], ["N", 0.8333, 0.1667, 0.063], ["Ga", 0.0, 0.5, 0.101], ["Ga", 0.1667, 0.8333, 0.101], ["Ga", 0.0, 0.0, 0.101], ["Ga", 0.1667, 0.3333, 0.101], ["Ga", 0.3333, 0.6667, 0.101], ["Ga", 0.3333, 0.1667, 0.101], ["Ga", 0.5, 0.5, 0.101], ["Ga", 0.6667, 0.8333, 0.101], ["Ga", 0.5, 0.0, 0.101], ["Ga", 0.6667, 0.3333, 0.101], ["Ga", 0.8333, 0.6667, 0.101], ["Ga", 0.8333, 0.1667, 0.101], ["N", 0.1667, 0.6667, 0.1135], ["N", 0.3333, 1.0, 0.1135], ["N", 0.1667, 0.1667, 0.1135], ["N", 0.3333, 0.5, 0.1135], ["N", 0.5, 0.8333, 0.1135], ["N", 0.5, 0.3333, 0.1135], ["N", 0.6667, 0.6667, 0.1135], ["N", 0.8333, 1.0, 0.1135], ["N", 0.6667, 0.1667, 0.1135], ["N", 0.8333, 0.5, 0.1135], ["N", 0.0, 0.8333, 0.1135], ["N", 1.0, 0.3333, 0.1135], ["Ga", 0.1667, 0.6667, 0.1515], ["Ga", 0.3333, 1.0, 0.1515], ["Ga", 0.1667, 0.1667, 0.1515], ["Ga", 0.3333, 0.5, 0.1515], ["Ga", 0.5, 0.8333, 0.1515], ["Ga", 0.5, 0.3333, 0.1515], ["Ga", 0.6667, 0.6667, 0.1515], ["Ga", 0.8333, 1.0, 0.1515], ["Ga", 0.6667, 0.1667, 0.1515], ["Ga", 0.8333, 0.5, 0.1515], ["Ga", 0.0, 0.8333, 0.1515], ["Ga", 1.0, 0.3333, 0.1515], ["N", 0.0, 0.5, 0.164], ["N", 0.1667, 0.8333, 0.164], ["N", 0.0, 0.0, 0.164], ["N", 0.1667, 0.3333, 0.164], ["N", 0.3333, 0.6667, 0.164], ["N", 0.3333, 0.1667, 0.164], ["N", 0.5, 0.5, 0.164], ["N", 0.6667, 0.8333, 0.164], ["N", 0.5, 0.0, 0.164], ["N", 0.6667, 0.3333, 0.164], ["N", 0.8333, 0.6667, 0.164], ["N", 0.8333, 0.1667, 0.164], ["Ga", 0.0, 0.5, 0.202], ["Ga", 0.1667, 0.8333, 0.202], ["Ga", 0.0, 0.0, 0.202], ["Ga", 0.1667, 0.3333, 0.202], ["Ga", 0.3333, 0.6667, 0.202], ["Ga", 0.3333, 0.1667, 0.202], ["Ga", 0.5, 0.5, 0.202], ["Ga", 0.6667, 0.8333, 0.202], ["Ga", 0.5, 0.0, 0.202], ["Ga", 0.6667, 0.3333, 0.202], ["Ga", 0.8333, 0.6667, 0.202], ["Ga", 0.8333, 0.1667, 0.202], ["N", 0.1667, 0.6667, 0.2145], ["N", 0.3333, 1.0, 0.2145], ["N", 0.1667, 0.1667, 0.2145], ["N", 0.3333, 0.5, 0.2145], ["N", 0.5, 0.8333, 0.2145], ["N", 0.5, 0.3333, 0.2145], ["N", 0.6667, 0.6667, 0.2145], ["N", 0.8333, 1.0, 0.2145], ["N", 0.6667, 0.1667, 0.2145], ["N", 0.8333, 0.5, 0.2145], ["N", 0.0, 0.8333, 0.2145], ["N", 1.0, 0.3333, 0.2145], ["H", 0.3333, 1.0, 0.2343], ["H", 0.1667, 0.1667, 0.2343], ["H", 0.3333, 0.5, 0.2343], ["H", 0.5, 0.8333, 0.2343], ["H", 0.6667, 0.6667, 0.2343], ["H", 0.6667, 0.1667, 0.2343], ["H", 0.8333, 0.5, 0.2343], ["H", 0.0, 0.8333, 0.2343], ["H", 1.0, 0.3333, 0.2343], ["O", 0.0199, 0.0999, 0.6324], ["Sr", 0.9213, 0.7589, 0.834], ["O", 0.0152, 0.3587, 0.789], ["Sr", 0.7713, 0.9578, 0.6662], ["O", 0.2472, 0.7506, 0.7896], ["O", 0.374, 0.7638, 0.84], ["O", 0.3727, 0.0565, 0.8449], ["O", 0.9894, 0.7106, 0.6285], ["O", 0.4922, 0.4241, 0.846], ["Sr", 0.2404, 0.4769, 0.7588], ["Sr", 0.6466, 0.0439, 0.7325], ["O", 0.2056, 0.7994, 0.9665], ["O", 0.8677, 0.6991, 0.9608], ["O", 0.5159, 0.2798, 0.7957], ["O", 0.685, 0.2803, 0.8432], ["O", 0.0389, 0.5442, 0.5824], ["Sr", 0.4169, 0.6156, 0.6689], ["O", 0.7862, 0.6171, 0.5822], ["O", 0.1205, 0.3308, 0.5809], ["O", 0.5464, 0.553, 0.698], ["Sr", 0.541, 0.684, 0.8499], ["Sc", 0.0549, 0.7185, 0.7779], ["Sr", 0.324, 0.3294, 0.9379], ["O", 0.1164, 0.8899, 0.9265], ["Sr", 0.8582, 0.4431, 0.8764], ["O", 0.1763, 0.4654, 0.6805], ["Sr", 0.198, 0.9946, 0.8812], ["Sc", 0.914, 0.1791, 0.771], ["Sr", 0.5738, 0.0673, 0.8709], ["Sc", 0.4335, 0.4071, 0.883], ["Sr", 0.5794, 0.5236, 0.791], ["O", 0.2426, 0.3854, 0.6274], ["Sr", 0.8192, 0.0178, 0.822], ["Sr", 0.512, 0.8422, 0.6103], ["Sc", 0.1779, 0.5057, 0.6052], ["O", 0.9552, 0.3984, 0.6269], ["Sc", 0.5004, 0.2561, 0.8327], ["O", 0.4387, 0.7167, 0.7432], ["O", 0.2636, 0.6891, 0.627], ["O", 0.3778, 0.5477, 0.7969], ["O", 0.6259, 0.7134, 0.6361], ["O", 0.9047, 0.2192, 0.6734], ["Sr", 0.8888, 0.846, 0.6058], ["Sr", 0.9863, 0.4064, 0.7113], ["O", 0.0567, 0.6141, 0.742], ["O", 0.5116, 0.4929, 0.9636], ["O", 0.303, 0.9869, 0.6335], ["Sr", 0.2811, 0.8142, 0.7293], ["Sc", 0.0302, 0.6846, 0.9425], ["O", 0.5165, 0.0085, 0.5816], ["O", 0.1234, 0.7684, 0.8564], ["O", 0.4588, 0.0847, 0.7146], ["O", 0.7191, 0.0937, 0.7839], ["O", 0.498, 0.0228, 0.9632], ["Sc", 0.5988, 0.7211, 0.7241], ["Sc", 0.1066, 0.2801, 0.6616], ["O", 0.8482, 0.4619, 0.6819], ["Sc", 0.8292, 0.9073, 0.8813], ["O", 0.6937, 0.6468, 0.7505], ["O", 0.1773, 0.1816, 0.6844], ["O", 0.2512, 0.2393, 0.8933], ["Sc", 0.8296, 0.836, 0.7691], ["Sr", 0.439, 0.9774, 0.6734], ["Sr", 0.6564, 0.6387, 0.9279], ["O", 0.1489, 0.8718, 0.5804], ["Sr", 0.4857, 0.794, 0.7892], ["Sc", 0.261, 0.8592, 0.8278], ["O", 0.7048, 0.8493, 0.9612], ["Sr", 0.0867, 0.6124, 0.6624], ["O", 0.3066, 0.134, 0.963], ["Sc", 0.8019, 0.3063, 0.6544], ["Sc", 0.1867, 0.8149, 0.6135], ["O", 0.8816, 0.5947, 0.7979], ["Sr", 0.9818, 0.9785, 0.948], ["Sr", 0.6074, 0.2551, 0.9338], ["O", 0.6814, 0.8271, 0.5824], ["O", 0.701, 0.4099, 0.6314], ["Sr", 0.1763, 0.5272, 0.8197], ["O", 0.8931, 0.032, 0.9128], ["O", 0.8843, 0.8325, 0.6858], ["O", 0.4265, 0.0258, 0.9111], ["O", 0.0133, 0.8526, 0.7535], ["O", 0.1251, 0.285, 0.9633], ["O", 0.0653, 0.4327, 0.8622], ["O", 0.9887, 0.5141, 0.9655], ["Sr", 0.392, 0.2837, 0.7127], ["O", 0.983, 0.0007, 0.856], ["O", 0.5594, 0.8503, 0.6922], ["Sr", 0.2287, 0.6512, 0.8823], ["O", 0.3586, 0.6261, 0.5819], ["Sr", 0.8492, 0.1749, 0.6013], ["O", 0.3442, 0.2316, 0.5833], ["O", 0.0019, 0.0513, 0.5803], ["O", 0.4157, 0.5702, 0.8927], ["O", 0.6666, 0.1064, 0.6377], ["Sr", 0.9763, 0.3483, 0.9355], ["Sr", 0.0132, 0.0654, 0.7221], ["O", 0.762, 0.9057, 0.7396], ["O", 0.1172, 0.8808, 0.806], ["Sr", 0.7317, 0.5959, 0.664], ["Sr", 0.5134, 0.18, 0.61], ["O", 0.0276, 0.5726, 0.9131], ["O", 0.5527, 0.4028, 0.9114], ["O", 0.7567, 0.7088, 0.8811], ["O", 0.9627, 0.0399, 0.784], ["O", 0.6895, 0.936, 0.8632], ["Sr", 0.1123, 0.9569, 0.6648], ["Sc", 0.166, 0.2053, 0.6032], ["Sr", 0.0444, 0.2232, 0.8777], ["Sr", 0.5461, 0.5629, 0.5999], ["Sr", 0.8903, 0.6728, 0.7209], ["Sr", 0.7728, 0.3388, 0.798], ["O", 0.226, 0.2517, 0.7459], ["O", 0.1999, 0.8174, 0.6872], ["Sr", 0.6708, 0.0053, 0.9332], ["Sr", 0.2025, 0.0952, 0.7819], ["Sc", 0.8588, 0.503, 0.605], ["O", 0.7154, 0.7829, 0.8055], ["Sc", 0.3117, 0.9735, 0.9432], ["O", 0.738, 0.3236, 0.5808], ["O", 0.7643, 0.2389, 0.9056], ["O", 0.898, 0.2021, 0.7339], ["O", 0.8032, 0.1832, 0.9639]]}, "definitions": "The barrier for holes is the channel's valence edge less the insulator's, and that for electrons is the insulator's conduction edge less the channel's. By our own rule, the glass's valence edge passes over one filled level for every 20 anions, which in oxides usually puts it 0.2 to 0.7 eV under the highest, and with nitrogen can put it further. Its conduction edge passes over up to as many empty levels that are spread over fewer than ten atoms.", "run_times": ["r²SCAN and HSE06 on the channel's crystal (4 atoms): 11 s on 16 vCPUs (Intel Xeon).", "melt, quench and vibrations of the glass with PET-MAD, 6 runs (101 atoms): 1,729 to 1,789 s each on 4 vCPUs (AMD EPYC).", "r²SCAN relaxation of the glass in the DFT code, 6 runs (101 atoms): 144 to 519 s each on 16 vCPUs (AMD EPYC, Intel Xeon).", "levels of the glass in the DFT code, once with HSE06 and twice with dielectric-dependent PBE0, 6 runs (101 atoms): 299 to 810 s each on 16 vCPUs (AMD EPYC, Intel Xeon).", "melt and quench of the insulator on the channel with PET-MAD, 10 runs (291 atoms): 1,248 to 2,898 s each on 16 vCPUs (AMD EPYC, Intel Xeon).", "r²SCAN relaxation of the stack in the DFT code, 10 runs (381 atoms): 662 to 1,728 s each on 16 vCPUs (Intel Xeon)."]}